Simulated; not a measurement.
{"formula": "ErPuI6", "space_group": "R-3", "property": "relaxed structure and formation energy", "method": {"name": "r²SCAN+rVV10", "program": "our DFT code", "known_error": "On compounds of Pa to Cm in our tests, with or without rVV10, it missed over 50 measured formation enthalpies by 0.07 to 0.08 eV per atom and 147 volumes by 2.2% on average."}, "notes": ["A learned potential took the relaxation's first steps, and DFT finished it. No distortion of lower symmetry was looked for, except any that an order of spins or orbitals brings, so the crystal may be unstable against one.", "The hull is built from a list of measured and predicted phases of these elements, in the same method. Most of those were relaxed by a learned potential and then loosely by DFT, which in a few left the potential's cell as it was.", "The density takes Pu's mass number as 244.", "Our list of phases has no other structure of this formula, so none was compared.", "Er is calculated as trivalent, with its 4f electrons held in the core, so their moment and levels are left out. Its PAW file is pslibrary's, regenerated with an added f projector that was set by agreement with VASP.", "A partly filled 5f shell has several states in r²SCAN, and a calculation can end in one that is up to 0.1 eV per atom above the lowest, with another gap and another ranking of the magnetic orders.", "The moments on plutonium are the spins alone, without the orbital moment, which opposes the spin and is usually as large or larger. The real moments on plutonium, and their order, may be quite different, or they may vanish. With five 5f electrons plutonium's real moment is about 1 μB at most, and with six it is zero, so a larger spin here doesn't mean a larger real moment.", "Plutonium has no stable isotope, so this crystal is radioactive.", "Its gap is called direct or indirect in the zone of the magnetic cell, which is twice as large as the crystal's primitive cell and folds its bands. r²SCAN puts the filled 5f levels of plutonium too high and the empty ones too low, so the real gap may be much wider than r²SCAN's, as it was by 1.5 to 2 eV in our tests of three dioxides.", "The calculation leaves out spin–orbit coupling, which may narrow its gap.", "r²SCAN+rVV10 can choose the wrong magnetic order, or give one to a crystal that really has none."], "caution": "Some of these results are doubtful; see the notes after them.", "structure": {"cell": {"a": 7.443, "c": 20.691}, "sites": [["Er", "3a", 0, 0, 0], ["Pu", "3b", 0, 0, 0.5], ["I", "18f", 0.0075, 0.3299, 0.7485]], "relaxed_in": "r²SCAN+rVV10", "before_relaxation": {"source": "a calculated one from the Alexandria database", "space_group": "R-3", "cell": {"a": 7.645, "c": 21.077}, "sites": [["Er", "3a", 0, 0, 0], ["Pu", "3b", 0, 0, 0.5], ["I", "18f", 0.0045, 0.3452, 0.748]]}}, "values": {"formation_energy_eV_per_atom": -1.448, "energy_above_hull_meV_per_atom": 58, "band_gap_eV": 1.01, "gap_is_direct": false, "least_direct_gap_eV": 1.03, "density_g_per_cm3": 5.88, "volume_Å3_per_atom": 41.36, "magnetic_order_without_4f_moments": "antiferromagnetic", "kind_of_order_is_decided_in_this_method": false, "net_moment_without_4f_moments_μB_per_formula_unit": 0.0, "dimensions_of_bonding": 3, "is_polar": false, "nearest_neighbours_Å": {"Er–I": 2.99, "Pu–I": 3.1}, "neighbours": {"Er": "6 I at 2.99 Å [ErI₆ octahedron]", "Pu": "6 I at 3.10 Å [PuI₆ octahedron]", "I": "1 Er at 2.99 Å and 1 Pu at 3.10 Å"}, "lowest_mixture_of_other_formulas": [{"formula": "ErI3", "space_group": "R-3", "share_of_atoms": 0.5, "formation_energy_eV_per_atom": -1.598, "structure_is_by_analogy": true}, {"formula": "PuI3", "space_group": "Cmcm", "share_of_atoms": 0.5, "formation_energy_eV_per_atom": -1.414, "structure_is_from": "the Materials Project"}], "energy_above_that_mixture_meV_per_atom": 58}, "notes_on_the_results": {"notes": ["The formation energy is relative to hcp Er (with weak ferromagnetic 5d moments in r²SCAN+rVV10; another order or stacking of that metal may lie slightly lower), distorted δ-Pu (not its usual form, antiferromagnetic in r²SCAN+rVV10, unlike the real metal) and solid I₂.", "Formation energies here have false steps from one lanthanide to the next. The energy above the hull mostly cancels these steps. These calculations overstate the lanthanides' contraction. In our r²SCAN tests against measured cells, insulators' volumes were typically 2% too large with Pr or Nd and 1 to 2% too small with Dy to Tm, against 0.5% too large with Y, La or Lu.", "The magnetic order is undecided, since the lowest states are too close to rank with confidence.", "In its magnetic order, a distortion strains the crystal by up to 0.4%, which is averaged out in the structure that is given.", "It has no run with spin–orbit coupling, since our DFT code can't add it with our PAW files that hold 4f electrons in the core, and we didn't run VASP with it on such a magnet."]}, "run_times": {"relaxation_and_ground_state": ["The learned potential PET-OMat, first guess at the structure, which DFT may not use (8 atoms): 7 s on 4 vCPUs (AMD EPYC).", "Our DFT code, r²SCAN+rVV10 single point (8 atoms, 3×3×3 k-mesh, spin-polarised): 1.9 min on 4 vCPUs (Intel Xeon).", "Our DFT code, r²SCAN+rVV10 single point, 10 runs (spin-polarised): from 14 s (8 atoms, 98 k-points, light settings) to 9.1 min (32 atoms, 64 k-points, light settings) on 16 vCPUs, summing to 25 min.", "Our DFT code, r²SCAN+rVV10 single point (32 atoms, 64 k-points, spin-polarised, light settings): 8.9 min on 32 vCPUs (AMD EPYC).", "Our DFT code, r²SCAN+rVV10 relaxation, 7 runs (spin-polarised): from 87 s (8 atoms, 320 k-points, 2 steps) to 10 min (16 atoms, 75 k-points, 2 steps) on 16 vCPUs, summing to 36 min.", "Our DFT code, r²SCAN+rVV10 single point with band energies, 2 runs (16 atoms, 64 k-points, spin-polarised): 8.3 min (bands at 38 k-points) and 12 min (bands at 94 k-points) on 16 vCPUs (Intel Xeon).", "Together these used 27 vCPU-hours."]}}